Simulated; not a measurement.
{"formula": "SrCoF5", "space_group": "C2/c", "property": "infrared spectrum", "method": {"name": "r²SCAN+U (U = 2.3 eV on Co), from the harmonic vibrations at Γ and the Born charges, with those charges from Berry phases, and with the electronic permittivity in HSE06", "program": "dft", "known_error": "In our tests of r²SCAN on 200 measured infrared and Raman lines of 41 crystals, half of the frequencies were within 1.6% and nine in ten within 7%, soft ones worst, but no intensity was compared with a measurement; none of those tests was on a magnet."}, "notes": ["In our tests HSE06's electronic permittivity was 5% below the measured one in MnO, and 7 to 25% below PBEsol+U's in four oxides.", "By symmetry, the optical modes are 8Ag + 10Bg, seen in Raman spectra alone; and 10Au + 11Bu, seen in infrared spectra alone.", "Only a few kinds of bond are examined in naming a mode's motion, so it may also stretch others.", "The lines are at their harmonic, transverse frequencies. Stability away from Γ wasn't calculated. Intensities are areas, averaged over directions and for a mole of the formula as it's written. A relative one has the largest as 100, and is null where symmetry forbids the line. Brackets give the direction of the field that is absorbed. Only the main shares of the kinetic energy are given.", "The remaining notes are on the crystal's structure and ground state.", "In our tests on five chlorides and bromides, the gap in r²SCAN with a U was up to 1.5 eV too narrow. We have tested no fluoride, whose gap may be several eV too narrow.", "r²SCAN+U can choose the wrong magnetic order, or give one to a crystal that really has none."], "caution": "Some of these results are doubtful; see the notes after them.", "values": {"infrared_active_lines": 21, "strongest_line_cm-1": 573, "its_intensity_km_per_mol": 664, "total_intensity_km_per_mol": 2093, "highest_polar_longitudinal_frequency_cm-1": 685, "lines": [{"frequency_cm-1": 23, "symmetry": "Bg", "relative_intensity": null, "raman_active": true, "kinetic_energy": "F 100%"}, {"frequency_cm-1": 41, "symmetry": "Bg", "relative_intensity": null, "raman_active": true, "kinetic_energy": "F 99%"}, {"frequency_cm-1": 46, "symmetry": "Ag", "relative_intensity": null, "raman_active": true, "kinetic_energy": "F 100%"}, {"frequency_cm-1": 99, "symmetry": "Bu (⊥ b)", "relative_intensity": 8, "raman_active": false, "kinetic_energy": "F 62%, Sr 31%"}, {"frequency_cm-1": 111, "symmetry": "Bu (⊥ b)", "relative_intensity": 2, "raman_active": false, "kinetic_energy": "F 81%"}, {"frequency_cm-1": 120, "symmetry": "Au (∥ b)", "relative_intensity": 4, "raman_active": false, "kinetic_energy": "F 81%"}, {"frequency_cm-1": 122, "symmetry": "Ag", "relative_intensity": null, "raman_active": true, "kinetic_energy": "Sr 92%"}, {"frequency_cm-1": 139, "symmetry": "Bg", "relative_intensity": null, "raman_active": true, "kinetic_energy": "Sr 99%"}, {"frequency_cm-1": 147, "symmetry": "Au (∥ b)", "relative_intensity": 14, "raman_active": false, "kinetic_energy": "F 74%, Sr 24%"}, {"frequency_cm-1": 152, "symmetry": "Ag", "relative_intensity": null, "raman_active": true, "kinetic_energy": "F 100%"}, {"frequency_cm-1": 155, "symmetry": "Au (∥ b)", "relative_intensity": 2, "raman_active": false, "kinetic_energy": "F 80%, Co 18%"}, {"frequency_cm-1": 167, "symmetry": "Bu (⊥ b)", "relative_intensity": 23, "raman_active": false, "kinetic_energy": "Sr 53%, F 43%"}, {"frequency_cm-1": 175, "symmetry": "Bu (⊥ b)", "relative_intensity": 6, "raman_active": false, "kinetic_energy": "Co 45%, F 42%"}, {"frequency_cm-1": 178, "symmetry": "Bu (⊥ b)", "relative_intensity": 1, "raman_active": false, "kinetic_energy": "F 84%"}, {"frequency_cm-1": 188, "symmetry": "Bg", "relative_intensity": null, "raman_active": true, "kinetic_energy": "Sr 89%"}, {"frequency_cm-1": 199, "symmetry": "Ag", "relative_intensity": null, "raman_active": true, "kinetic_energy": "F 98%"}, {"frequency_cm-1": 219, "symmetry": "Au (∥ b)", "relative_intensity": 4, "raman_active": false, "kinetic_energy": "F 56%, Sr 27%, Co 18%"}, {"frequency_cm-1": 228, "symmetry": "Ag", "relative_intensity": null, "raman_active": true, "kinetic_energy": "F 99%"}, {"frequency_cm-1": 240, "symmetry": "Bg", "relative_intensity": null, "raman_active": true, "kinetic_energy": "F 99%"}, {"frequency_cm-1": 241, "symmetry": "Au (∥ b)", "relative_intensity": 0, "raman_active": false, "kinetic_energy": "F 57%, Co 43%"}, {"frequency_cm-1": 243, "symmetry": "Bu (⊥ b)", "relative_intensity": 1, "raman_active": false, "kinetic_energy": "F 54%, Co 44%"}, {"frequency_cm-1": 252, "symmetry": "Au (∥ b)", "relative_intensity": 1, "raman_active": false, "kinetic_energy": "F 59%, Co 40%"}, {"frequency_cm-1": 255, "symmetry": "Bg", "relative_intensity": null, "raman_active": true, "kinetic_energy": "F 99%"}, {"frequency_cm-1": 259, "symmetry": "Bg", "relative_intensity": null, "raman_active": true, "kinetic_energy": "F 92%"}, {"frequency_cm-1": 274, "symmetry": "Bu (⊥ b)", "relative_intensity": 0, "raman_active": false, "kinetic_energy": "F 57%, Co 36%"}, {"frequency_cm-1": 284, "symmetry": "Bu (⊥ b)", "relative_intensity": 45, "raman_active": false, "kinetic_energy": "F 70%, Co 18%"}, {"frequency_cm-1": 295, "symmetry": "Au (∥ b)", "relative_intensity": 2, "raman_active": false, "kinetic_energy": "F 69%, Co 29%"}, {"frequency_cm-1": 296, "symmetry": "Ag", "relative_intensity": null, "raman_active": true, "kinetic_energy": "F 96%"}, {"frequency_cm-1": 362, "symmetry": "Au (∥ b)", "relative_intensity": 10, "raman_active": false, "kinetic_energy": "Co 56%, F 43%"}, {"frequency_cm-1": 396, "symmetry": "Bg", "relative_intensity": null, "raman_active": true, "kinetic_energy": "F 100%", "motion": "stretches Co–F"}, {"frequency_cm-1": 412, "symmetry": "Ag", "relative_intensity": null, "raman_active": true, "kinetic_energy": "F 100%", "motion": "stretches Co–F"}, {"frequency_cm-1": 417, "symmetry": "Bu (⊥ b)", "relative_intensity": 33, "raman_active": false, "kinetic_energy": "F 84%, Co 16%", "motion": "stretches Co–F"}, {"frequency_cm-1": 420, "symmetry": "Bg", "relative_intensity": null, "raman_active": true, "kinetic_energy": "F 100%", "motion": "stretches Co–F"}, {"frequency_cm-1": 437, "symmetry": "Au (∥ b)", "relative_intensity": 56, "raman_active": false, "kinetic_energy": "F 74%, Co 26%", "motion": "stretches Co–F"}, {"frequency_cm-1": 439, "symmetry": "Bu (⊥ b)", "relative_intensity": 2, "raman_active": false, "kinetic_energy": "F 80%, Co 20%", "motion": "stretches Co–F"}, {"frequency_cm-1": 567, "symmetry": "Ag", "relative_intensity": null, "raman_active": true, "kinetic_energy": "F 100%", "motion": "stretches Co–F"}, {"frequency_cm-1": 573, "symmetry": "Bu (⊥ b)", "relative_intensity": 100, "raman_active": false, "kinetic_energy": "F 66%, Co 34%", "motion": "stretches Co–F"}, {"frequency_cm-1": 576, "symmetry": "Bg", "relative_intensity": null, "raman_active": true, "kinetic_energy": "F 99%", "motion": "stretches Co–F"}, {"frequency_cm-1": 597, "symmetry": "Au (∥ b)", "relative_intensity": 1, "raman_active": false, "kinetic_energy": "F 68%, Co 32%", "motion": "stretches Co–F"}]}, "structure": {"cell": {"a": 9.311, "b": 6.69, "c": 7.828, "beta": 114.82}, "sites": [["Sr", "4e", 0, 0.4514, 0.25], ["Co", "4a", 0, 0, 0], ["F", "4e", 0, 0.0664, 0.25], ["F", "8f", 0.0124, 0.2887, 0.9728], ["F", "8f", 0.2151, 0.0189, 0.6098]], "relaxed_in": "r²SCAN+U (U = 2.3 eV on Co)", "starting_structure": "a calculated one from the Alexandria database"}, "ground_state": {"method": "r²SCAN+U", "program": "dft", "energy_above_hull_meV_per_atom": 0, "magnetic_order": "antiferromagnetic"}, "notes_on_the_results": {"notes": ["The Born charges, as means over directions and each element's atoms, are 2.60 for Sr, 3.22 for Co and −1.16 for F. A line's dipole needn't follow from the mean Born charges, since their principal values run from −2.20 to −0.52 for F.", "The lowest vibration at Γ, at 23 cm⁻¹, is too near zero to tell whether the crystal would distort.", "The remaining notes are on the crystal's structure and ground state.", "Learned potentials relaxed some other structures of this formula and put them higher, and DFT didn't calculate them, so one may still be lower."]}, "run_times": {"this_property": ["r²SCAN+U finite-difference Γ-point phonons with their ground state (14 atoms, 75 k-points, spin-polarised): 7.4 min on 16 vCPUs (AMD EPYC).", "r²SCAN+U single point with Berry-phase polarisation, 22 runs (14 atoms, 100 k-points, spin-polarised): 12 to 26 s each on 16 vCPUs, summing to 7.4 min.", "HSE06 single point (14 atoms, 18 k-points, spin-polarised): 1.7 min on 16 vCPUs (AMD EPYC).", "HSE06 DFPT permittivity and Born charges with their ground state (14 atoms, 18 k-points, further k-points of its own for the field's response, spin-polarised): 4.8 min on 16 vCPUs (AMD EPYC).", "Together these used 5.7 vCPU-hours."]}}